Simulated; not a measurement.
{"formula": "SrCaLaBiO6", "space_group": "P-4n2", "property": "Bader charges", "method": {"name": "r²SCAN, with Bader's analysis of the density", "program": "our DFT code", "known_error": "In our tests on over 100 crystals, our DFT code's and VASP's mean charges of an element differed by 0.01 e in the median, and by about 0.3 e at most, in perchlorates, where our DFT code's match a calculation with all the electrons."}, "notes": ["A Bader charge is not an oxidation state: in a salt it's usually smaller, and in an alloy it also counts how the atoms share the space.", "Our own script averages the atoms' charges, and gives any maximum of the density on a bond between two like atoms of a non-metal or metalloid to those atoms.", "The values leave out spin–orbit coupling.", "The remaining notes are on the crystal's structure and ground state.", "The gap in r²SCAN is typically 20 to 30% too narrow, by our tests."], "values": {"mean_charges_e": {"Sr": 1.65, "Ca": 1.56, "La": 2.18, "Bi": 2.61, "O": -1.33}, "mean_basin_volumes_Å3": {"Sr": 17.7, "Ca": 10.7, "La": 19.9, "Bi": 11.8, "O": 14.7}}, "structure": {"cell": {"a": 5.896, "c": 8.542}, "sites": [["Sr", "2c", 0, 0.5, 0.25], ["Ca", "2a", 0, 0, 0], ["La", "2d", 0, 0.5, 0.75], ["Bi", "2b", 0, 0, 0.5], ["O", "4e", 0, 0, 0.2578], ["O", "8i", 0.1598, 0.3159, 0.5117]], "relaxed_in": "r²SCAN", "starting_structure": "a calculated one from the Alexandria database"}, "ground_state": {"method": "r²SCAN", "program": "our DFT code", "energy_above_hull_meV_per_atom": 88, "magnetic_order": "none"}, "notes_on_the_results": {"notes": ["The remaining notes are on the crystal's structure and ground state.", "The crystal lies 88 meV per atom above another structure of this formula, one from the Materials Project in space group Pc."]}, "run_times": {"this_property": ["Our DFT code, r²SCAN single point with Bader charges (20 atoms, 150 k-points): 65 s on 4 vCPUs (Intel Xeon)."]}}